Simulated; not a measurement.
{"formula": "LiYSe2", "space_group": "R-3m", "property": "lattice thermal conductivity", "of": {"temperature_K": 600}, "method": {"name": "the phonons' Boltzmann equation with three-phonon, four-phonon and isotope scattering, and wave-like tunnelling between branches, on forces from r²SCAN", "program": "The DFT code, phono3py 4.13 and FourPhonon 1.3, with our own scripts for the force constants", "known_error": "In our tests near 300 K, some in PBEsol, crystals that were too anharmonic for this method or had imaginary modes came out at 0.3 to 4 times the measured value."}, "notes": ["The crystal is taken as perfectly ordered, and any mixing of its elements on one kind of site, as in a solid solution, would usually lower the conductivity, and greatly if their masses differ widely.", "Wavevectors q are in the reciprocal axes of the conventional cell.", "The remaining notes are on the crystal's structure and ground state.", "The gap in r²SCAN is typically 20 to 30% too narrow, by our tests."], "caution": "Some of these results are doubtful; see the notes after them.", "values": {"conductivity_W_per_m_K": null}, "structure": {"cell": {"a": 4.063, "c": 19.479}, "sites": [["Li", "3a", 0, 0, 0], ["Y", "3b", 0, 0, 0.5], ["Se", "6c", 0, 0, 0.2506]], "relaxed_in": "r²SCAN", "starting_structure": "a calculated one from the Materials Project"}, "ground_state": {"method": "r²SCAN", "program": "dft", "energy_above_hull_meV_per_atom": 0, "magnetic_order": "none"}, "notes_on_the_results": {"notes": ["The conductivity isn't settled, since at 600 K the calculated widths of its phonons are on average 42.6% of their frequencies, counting none as over 100%, and we trust this perturbation theory only up to 8%. Without four-phonon scattering, whose calculated rates are unsure once they are so high, the mean width would be 5.7%. The fitted force constants give no imaginary phonon.", "The solution itself came to 0.89 W/(m K), as a mean over directions. That and the figures below may be far off, and count as no values. In our tests, crystals that were too anharmonic mostly came out at 0.4 to 0.9 times their measured conductivities, but CuI at 4 times. The force constants were fitted to the forces in 108 randomly displaced supercells, with Born charges found by perturbation theory with r²SCAN.", "By direction, the solution came to 1.07 W/(m K) in the plane of a and b, and 0.54 along c.", "The heat capacity is 1.76 MJ/(m³ K). In displacements as large as classical thermal motion's, the cubic forces are 29% of the harmonic ones. The strongest bonds set that figure, which says little of a loosely held atom. Over all the modes, most of which carry little heat, the phonons' widths are on average 42.6% of their frequencies, and would be 5.7% without four-phonon scattering. Four-phonon collisions make 32% of the scattering of those that carry the heat.", "Half of the heat is carried by phonons below 62 cm⁻¹, and nine tenths below 110, in a spectrum that reaches 312. Half is carried by free paths of over 3.6 nm, in modes that hold 2.6% of the heat capacity. Half is carried by phonons that are faster than 2.3 km/s, and half by those that live longer than 1.5 ps. These medians follow whichever modes still carry the heat, so more scattering can raise them.", "By frequency, in steps of 25 cm⁻¹ from zero, the shares of the heat are 13, 24, 26, 21, 8, 1, 0, 1 and 2%, with 4% above 225. By branch, counted from the lowest at each wavevector, the first 6 carry 15, 43, 34, 1, 1 and 0%, and the other 6 together 6%.", "These are the 8 modes with the largest shares of the heat on this mesh of 3,249 wavevectors, each with its number of equivalent wavevectors, its frequency, speed and lifetime, and their joint share: branch 3 at q = (1/19, 0, 0), ×6, 23 cm⁻¹, 4.6 km/s, 9.1 ps, 3.9%; branch 2 at q = (1/19, 0, 1/3), ×6, 19 cm⁻¹, 2.5 km/s, 18 ps, 2.1%; branch 2 at q = (2/19, 0, 1/3), ×6, 31 cm⁻¹, 2.5 km/s, 17 ps, 1.6%; branch 2 at q = (1/19, 1/19, 2/3), ×12, 36 cm⁻¹, 2.3 km/s, 9.9 ps, 1.4%; branch 2 at q = (0, 1/19, 1/3), ×6, 20 cm⁻¹, 2.6 km/s, 10 ps, 1.4%; branch 2 at q = (1/19, 0, 0), ×6, 14 cm⁻¹, 2.8 km/s, 8.8 ps, 1.3%; branch 2 at q = (1/19, 1/19, 0), ×6, 24 cm⁻¹, 2.7 km/s, 10 ps, 1.2%; branch 3 at q = (1/19, 1/19, 0), ×6, 40 cm⁻¹, 4.4 km/s, 3.6 ps, 1.1%. The modes nearest Γ also stand for the longer waves that the mesh misses, so their shares, and those of the lowest frequencies, depend on the mesh. The four-phonon rates are sampled at random, so the lifetime and share of a mode that is scattered mostly that way can be far off.", "It would be 51% higher without four-phonon scattering, the same with one isotope of each element, and the same by relaxation times, which treat every collision as resisting the flow. Tunnelling between modes gives 24% of it, or 0.22 W/(m K), which is left out of the shares of the heat above. Our own correction for the longest sound waves, which phono3py's mesh samples poorly, gives 4% of the conductivity. In grains of 100 nm, whose walls scatter every phonon, it is 0.84 W/(m K), or 94% as much. Of the heat in those grains, tunnelling aside, half is carried below 65 cm⁻¹ and nine tenths below 112, and the lowest three branches carry 91%. With the bulk crystal's tunnelling, the conductivity within such a grain is 1.01 W/(m K) along a, 1.01 along b and 0.50 along c. Tunnelling isn't calculated again for the mean values without four-phonon scattering, with one isotope of each element and in grains, but is held at 0.22 W/(m K).", "By the fitted force constants, the lowest optical mode at Γ is 128 cm⁻¹, moving the atoms mostly perpendicular to c, with 100% of its kinetic energy on Se; and the lowest mode of the waves that double the cell, at q = (0, 0, 3/2), is 35 cm⁻¹, moving the atoms mostly perpendicular to c, with 60% of its kinetic energy on Se and 40% on Y. Under 40 cm⁻¹ the fit can be off by tens of cm⁻¹, and can hide a weak instability.", "At 600 K its phonons are strongly damped. Heat then also shifts their frequencies, which is left out, and can change the value by a third or more.", "A separate calculation of its harmonic spectrum, by frozen waves, found no imaginary mode at its own wavevectors.", "The remaining notes are on the crystal's structure and ground state.", "Learned potentials relaxed some other structures of this formula and put them higher, and DFT didn't calculate them, so one may still be lower."]}, "run_times": {"this_property": ["Drawing of randomly displaced supercells: 1 s on 4 vCPUs (Intel Xeon).", "r²SCAN single point, 16 runs: from 10 s (32 atoms, 12 k-points) to 19 s (32 atoms, 24 k-points) on 16 vCPUs, summing to 3.6 min.", "r²SCAN single point, 96 runs: from 9 s (16 atoms, 2×2×2 k-mesh) to 37 s (28 atoms, 12 k-points) on 4 vCPUs, summing to 33 min.", "r²SCAN DFPT permittivity and Born charges with their ground state (4 atoms, 108 k-points, further k-points of its own for the field's response): 23 s on 4 vCPUs (AMD EPYC).", "phono3py and FourPhonon, phonon Boltzmann transport with three-phonon scattering and randomly sampled four-phonon processes, after a fit of force constants to given forces (4 atoms, 3,249 three-phonon q-points): 2.0 min on 16 vCPUs (AMD EPYC).", "Together these used 3.7 vCPU-hours."]}}